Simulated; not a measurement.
{"formula": "Ba2Sb2O2Se3", "space_group": "C2/m", "property": "surface energy and band edges", "of": {"face": "(3 1 -1)", "termination": "O, with Se at 0.23 Å beneath it as cut"}, "method": {"name": "r²SCAN+rVV10 on a slab, with HSE06 for the band edges that are marked so", "program": "dft", "known_error": "In our tests on ten faces, ionisation energies were on average 0.4 eV off in HSE06 and 0.8 in r²SCAN, and up to 1.1 and 1.7 too low (MgO), and seven faces' affinities 0.3 and 0.4 eV off on average, and up to 0.9 and 1.2; the surface energy is untested."}, "notes": ["The cut breaks 5.3 Ba–Se (3.47 to 3.54 Å), 5.3 Sb–Se (2.84 to 2.97 Å) and 2.6 Ba–O (2.61 Å) bonds per nm², for the two new faces together.", "The slab is bare and stoichiometric. A learned potential (PET-OMat) chose its cut and starting positions, from which r²SCAN+rVV10 relaxed it, with its middle held. A reconstruction may have been missed.", "The values leave out spin–orbit coupling.", "The remaining notes are on the crystal's structure and ground state.", "Without spin–orbit coupling, a narrow gap in r²SCAN+rVV10 of a compound of Sb, Te, Hg or Tl can be too wide as well as too narrow."], "values": {"surface_energy_J_per_m2": 0.43, "ionisation_energy_eV": 3.98, "electron_affinity_eV": 2.81, "ionisation_energy_hse06_eV": 4.12, "electron_affinity_hse06_eV": 2.68, "gap_at_face_eV": 1.17, "tensile_surface_stress_averaged_over_directions_N_per_m": 0.2, "outer_atoms_move_out_from_slab_middle_A": {"O": -0.04}}, "structure": {"cell": {"a": 13.799, "b": 4.124, "c": 9.844, "beta": 124.41}, "sites": [["Ba", "4i", 0.0937, 0, 0.3903], ["Sb", "4i", 0.3129, 0, 0.8584], ["O", "4i", 0.3152, 0, 0.662], ["Se", "2a", 0, 0, 0], ["Se", "4i", 0.3586, 0, 0.2843]], "relaxed_in": "r²SCAN+rVV10", "starting_structure": "a guess, made by putting other elements into another crystal's structure, and relaxing or resizing it with learned potentials", "slab": {"atoms": 54, "thickness_A": 18.4, "surface_cell": {"a": 8.48, "b": 9.27, "gamma": 73.8}}}, "ground_state": {"method": "r²SCAN+rVV10", "program": "dft", "energy_above_hull_meV_per_atom": 0, "magnetic_order": "none"}, "run_times": {"this_property": ["The learned potential PET-OMat, first guess at the structure, which DFT may not use (9 atoms): 19 s on 4 vCPUs (Intel Xeon).", "The learned potential PET-OMat, screening and relaxations of candidate slabs, 3 runs (at most 128 atoms): from 39 s (1 face) to 4.6 min (14 faces) on 16 vCPUs (AMD EPYC), summing to 6.0 min.", "r²SCAN+rVV10 relaxation in a fixed cell, 6 runs (cell with vacuum): from 15 s (18 atoms, 8 k-points, 7 steps) to 59 s (54 atoms, 6 k-points, 7 steps) on 16 vCPUs (AMD EPYC), summing to 3.3 min.", "r²SCAN+rVV10 single point, 9 runs: from 11 s (18 atoms, 3×3×3 k-mesh) to 37 s (54 atoms, 9 k-points, cell with vacuum) on 16 vCPUs (AMD EPYC), summing to 3.2 min.", "r²SCAN+rVV10 single point, 3 runs: from 13 s (9 atoms, 60 k-points) to 20 s (18 atoms, 6 k-points, cell with vacuum) on 4 vCPUs (AMD EPYC), summing to 48 s.", "r²SCAN+rVV10 single point with band energies, 3 runs (cell with vacuum): from 52 s (27 atoms, 15 k-points, bands at 35 k-points) to 2.0 min (54 atoms, 9 k-points, bands at 20 k-points) on 16 vCPUs (AMD EPYC), summing to 4.4 min.", "r²SCAN+rVV10 single point with band energies, 2 runs (9 atoms, bands at 1 k-point): 10 s (36 k-points) and 13 s (81 k-points) on 4 vCPUs (AMD EPYC).", "HSE06 single point with band energies (9 atoms, 81 k-points, bands at 5 k-points): 28 s on 16 vCPUs (AMD EPYC).", "HSE06 single point, 3 runs (cell with vacuum): from 32 s (18 atoms, 6 k-points) to 66 s (36 atoms, 4 k-points) on 16 vCPUs (AMD EPYC), summing to 2.6 min.", "Together these used 5.4 vCPU-hours.", "These runs were for 3 cuts of its faces together."]}}